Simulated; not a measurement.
{"formula": "BaAg3Sb2", "space_group": "P-3m1", "property": "optical response and colour of a metal", "method": {"name": "r²SCAN+rVV10", "program": "dft", "known_error": "In our tests on 21 metals, its reflectance near 633 nm missed the measured one by 4 percentage points in the median, but by 19 to 28 in copper, TiN and AuAl₂, and in an earlier test by 38 in VN."}, "notes": ["The spectrum is that of independent particles, without local fields or spin–orbit coupling. The free electrons' damping isn't calculated, but taken as 0.1 eV. The transitions between bands are smeared by 0.1 eV, and their lifetimes, which would smooth peaks and dips, are left out.", "A reflectance is a flat surface's at normal incidence, and the colour is that of its mirror reflection in daylight. They and ε are means over polarisations. The film is free-standing and has that mean ε, and the sunlight is AM1.5G. The sphere is far smaller than the wavelength, and a value for a range is a mean over photon energy. The dip is the lowest clear local minimum from 390 to 750 nm, and its place is only rough.", "r²SCAN+rVV10 puts the filled d bands of Ag too high, so any transitions from them begin too low, in a true metal by some tenths of an eV.", "The lowest plasmon is taken as the first energy at which ε₁ rises through zero with an ε₂ under 2, or under 5 if that zero is sharp. The strongest peak of energy loss can lie far higher. Over 8 eV ε₁ often grazes zero, so the plasmon can be many eV wide, and another zero could have counted. Its energy hasn't been tested against measurement."], "values": {"unscreened_plasma_energy_of_free_electrons_eV": 3.37, "least_unscreened_plasma_energy_over_polarisations_eV": 2.9, "polarisation_of_plasmon_and_onset": "across c", "lowest_plasmon_eV": 11.31, "interband_onset_eV": null, "reflectance_percent": {"450 nm": 39, "550 nm": 38, "633 nm": 34, "650 nm": 32}, "permittivity_at_633_nm": {"ε1": 9.1, "ε2": 8.4}, "dip_in_reflectance": {"wavelength_nm": 700, "reflectance_percent": 29}, "interband_ε2": {"0.5 eV": 41, "0.75 eV": 15, "1 eV": 5.9, "1.25 eV": 4.2, "1.5 eV": 7.7, "2 eV": 8.8, "3 eV": 12, "5 eV": 6.6}, "colour_CIELAB": {"L*": 68, "a*": -3, "b*": -2, "C*": 4}, "sunlight_absorbed_by_an_opaque_piece_percent": 57, "daylight_through_a_10_nm_film_percent": 37, "width_of_hyperbolic_range_eV": 0.09, "absorption_of_a_small_sphere_in_water_um2_per_um3": {"400 to 700 nm": 12, "700 to 1350 nm": 11}, "mean_interband_ε2_from_800_to_2500_nm": 12}, "structure": {"cell": {"a": 4.669, "c": 8.125}, "sites": [["Ba", "1a", 0, 0, 0], ["Ag", "1b", 0, 0, 0.5], ["Ag", "2d", "1/3", "2/3", 0.3672], ["Sb", "2d", "1/3", "2/3", 0.7329]], "relaxed_in": "r²SCAN+rVV10", "starting_structure": "a calculated one from the Open Quantum Materials Database"}, "ground_state": {"method": "r²SCAN+rVV10", "program": "dft", "energy_above_hull_meV_per_atom": 89, "magnetic_order": "none"}, "notes_on_the_results": {"notes": ["The free electrons' plasma energy is 3.37 eV (3.6 across c and 2.9 along c). The plasmon is given for light polarised across c, where the crystal conducts best. That polarisation's ε₁ first rises through zero at 1.32 eV, but with an ε₂ of 4.8 that is too damped to count as a plasmon. With such a loss a zero counts only if its width is under a fifth of its energy, and this one's width is 0.35 eV. The lowest zero that is sharp, or has little loss, is the plasmon at 11.31 eV.", "Up to 8 eV, the mean ε₂ of the transitions between bands has a local peak of 14 at 3.3 eV. For light polarised across c, the ε₂ of the transitions between bands is already over 1 at 0.3 eV, the lowest energy that is looked at, so no onset is given. A clear window, in which it stays under 1 just above the plasmon, is looked for only where the plasmon lies under 5 eV.", "At 633 nm, by axis, ε is 8.8 + 6.2i across c and 9.7 + 13i along c. Depending on the polarisation, it reflects 31% across c and 41% along c, a contrast of 10 points.", "Between 0.5 and 5 eV, a small sphere of it in water absorbs with its most prominent peak at 1.23 eV, where its cross-section for each volume is 20 μm² per μm³ and ε is −3.1 + 4.6i for the polarisation that absorbs most. By 5 eV that cross-section has risen further, to 78. The sphere's plasmon needs ε₁ near −3.5 and a small ε₂.", "From 1.09 eV to 1.18 eV the crystal is hyperbolic: ε₁ is negative for one polarisation and positive for another, and in both larger in size than ε₂. The loss matters least at 1.13 eV, where ε is −7.2 + 5.3i across c and 6.0 + 4.3i along c. Its lower end is set by the positive ε₁, and just beyond it ε is 4.2 + 4.6i along c. Its upper end is set by the negative ε₁, and just beyond it ε is −4.7 + 4.8i across c.", "The remaining notes are on the crystal's structure and ground state.", "Another structure of this formula, one from Alexandria in space group C2/m, lies 61 meV per atom below the crystal."]}, "run_times": {"this_property": ["r²SCAN+rVV10 single point with independent-particle optics (6 atoms, 450 k-points, 97 bands, k·p interpolation between the k-points): 1.8 min on 4 vCPUs (Intel Xeon)."]}}